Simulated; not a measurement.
{"formula": "CrRu3", "space_group": "P6_3/mmc", "property": "Mössbauer parameters", "of": {"nucleus": "99Ru"}, "method": {"name": "r²SCAN", "program": "dft", "known_error": "In our tests its isomer shifts missed 11 measured ones by 0.06 mm/s on average, of a range of 1.9."}, "notes": ["The parameters are for atoms at rest. Velocities are for the γ ray of 89.4 keV. The coupling is eQVzz, for the excited level's tabulated quadrupole moment Q of +231 mb (Stone, IAEA, INDC(NDS)-0833, 2021).", "The hyperfine field rests on the calculated magnetic order, leaves out its orbital and dipolar parts, which can be as large, and isn't given as a value. In our tests on two oxides, with parallel spins, it was 0.9 and 2.9 times the measured one.", "The isomer shift is against Ru metal, from the density at the nucleus by a straight line that is fitted to the measured shifts of 11 sites. Four of those are complex ions, which we calculated in salts of our own choice. We haven't compared this nucleus's calculated couplings with measured ones.", "The gradients are those of the magnetic state, whose order, uneven filling of the orbitals or slight distortion can give a site a gradient or an asymmetry that the structure's symmetry forbids.", "The remaining notes are on the crystal's structure and ground state.", "r²SCAN puts the magnetic metals Cr, Fe and Co too low in energy beside many of their compounds, so one that has been made can seem unstable, most of all where that element is among its competing phases.", "r²SCAN can give a metal moments that are too large, or that the real one lacks, and can choose the wrong order."], "values": {"sites": {"Ru": {"isomer_shift_mm_per_s": 0.05, "quadrupole_coupling_mm_per_s": 0.03, "Vzz_1e21_V_per_m2": 0.41, "asymmetry": 0.49, "Vzz_axis": "at right angles to c (towards a neighbouring Cr)", "contact_hyperfine_field_T": null}}}, "structure": {"cell": {"a": 5.392, "c": 4.26}, "sites": [["Cr", "2c", "1/3", "2/3", 0.25], ["Ru", "6h", 0.8322, 0.6644, 0.25]], "relaxed_in": "r²SCAN", "starting_structure": "a calculated one, made by putting other elements into a structure from the Materials Project or the Crystallography Open Database and relaxing it with the learned potential PET-OMat"}, "ground_state": {"method": "r²SCAN", "program": "dft", "energy_above_hull_meV_per_atom": 41, "magnetic_order": "ferrimagnetic"}, "notes_on_the_results": {"notes": ["At Ru the calculation gives a contact hyperfine field of +4.6 T, counted as positive along the crystal's net spin moment.", "By Löwdin's projections, Ru's d orbitals hold 7.25 electrons, and dxy + dx²−y² − (dxz + dyz)/2 − dz² is −0.01, with z along the axis of Vzz. These counts move charge from anions to cations, so they compare only between sites with like neighbours, and to about 0.03 electron. A positive imbalance makes Vzz more positive, but uneven p orbitals, which aren't counted, often outweigh it."]}, "run_times": {"this_property": ["r²SCAN single point with electric field gradients, 2 runs (8 atoms, spin-polarised): 31 s (2,160 k-points) and 48 s (4,275 k-points) on 16 vCPUs (AMD EPYC).", "r²SCAN single point (8 atoms, 972 k-points, spin-polarised): 86 s on 4 vCPUs (Intel Xeon).", "Together these used 27 vCPU-minutes."]}}